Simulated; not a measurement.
{"formula": "Ru3IrO8", "space_group": "Immm", "property": "magnetic ground state among collinear orders", "method": {"name": "r²SCAN", "program": "dft", "known_error": "On oxides and halides that come out as metals without a U in our tests, it told rightly whether a magnet has a net moment or is an antiferromagnet in 25 of 44, and gave moments to 32 of 38 that have no magnetic order. Its competing phases and elements may have used one too. Put on one zero, their energies agreed within 0.13 meV per atom in nine of ten, but about one magnetic run in fifty ended in another state."}, "notes": ["The moments are spins alone, and a site's is that within a sphere whose radius is about 0.4 of its atom's shortest bond. That holds only a third to three quarters of a 4d or 5d ion's spin.", "A label such as Ru1 counts that element's sites, in the structure's order.", "The values with spin–orbit coupling rest on a further run, with no atom moved and the spins started along c. All the others leave it out.", "Without a U, r²SCAN can turn an insulating oxide or halide with moments into a metal.", "The magnetic orders were compared without spin–orbit coupling, which is strong on Ru, and can change which is lowest.", "r²SCAN can give a metal moments that are too large, or that the real one lacks, and can choose the wrong order."], "caution": "Some of these results are doubtful; see the notes after them.", "values": {"magnetic_order": "ferrimagnetic", "kind_of_order_is_decided_in_this_method": true, "net_moment_μB_per_formula_unit": 0.5, "magnetisation_T": 0.046, "site_moments_μB": {"Ru1": -0.66, "Ru2": 0.59, "Ir": -0.18}, "spin_polarisation_at_fermi_level_percent": -6, "with_spin_orbit": {"sizes_of_spin_moments_μB": {"Ru": 0.62, "Ir": 0.13}, "net_spin_moment_μB_per_formula_unit": 0.67}, "without_it_on_the_same_k_points": {"sizes_of_spin_moments_μB": {"Ru": 0.65, "Ir": 0.19}, "net_spin_moment_μB_per_formula_unit": 0.6}, "list_of_orders": [{"order": "the ground state's order (spins opposed in none of the Ru2–Ru2 pairs at 3.11 Å and all of the Ru1–Ru2 pairs at 3.53 Å)", "energy_meV_per_magnetic_atom": -13.0}, {"order": "spins opposed in all of the Ru2–Ru2 pairs at 3.11 Å and 3/4 of the Ru1–Ru2 pairs at 3.53 Å (0.3 μB on Ru)", "energy_meV_per_magnetic_atom": -5.6}, {"order": "spins opposed in none of the Ru2–Ru2 pairs at 3.11 Å and half of the Ru1–Ru2 pairs at 3.53 Å (0.2 μB on Ru)", "energy_meV_per_magnetic_atom": -2.3}, {"order": "no moments", "energy_meV_per_magnetic_atom": 0}]}, "structure": {"cell": {"a": 6.259, "b": 6.347, "c": 6.341}, "sites": [["Ru", "2a", 0, 0, 0], ["Ru", "4f", 0.2507, 0.5, 0], ["Ir", "2b", 0, 0.5, 0.5], ["O", "4i", 0, 0, 0.3058], ["O", "4j", 0.5, 0, 0.3061], ["O", "8n", 0.2496, 0.1941, 0]], "relaxed_in": "r²SCAN", "starting_structure": "an ordered model of a disordered alloy, made by putting other elements into a structure from the Materials Project or the Crystallography Open Database and relaxing it with the learned potential PET-OMat"}, "ground_state": {"method": "r²SCAN", "program": "dft", "energy_above_hull_meV_per_atom": 0}, "notes_on_the_results": {"notes": ["By their coarse meshes of k-points, the list's energies can be several meV off.", "The polarisation is averaged over about 0.1 eV, and is negative since it favours the minority spin.", "Spins are parallel out to 3.14 Å, and opposed in all of the Ru1–Ru2 pairs at 3.54 Å and in none of the Ru2–Ru2 pairs at 4.49 Å.", "This is the lowest state found from ten collinear starts. The list's distances and energies, per Ru, are from rougher runs with fewer k-points, on the structure relaxed from parallel spins. With the two compared states relaxed and with the full k-points, this state lies 11.3 meV per Ru below the state without moments."]}}